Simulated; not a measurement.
{"formula": "MgFe2Rh3", "space_group": "P4/mmm", "property": "magnetocrystalline anisotropy and orbital moments", "method": {"name": "r²SCAN with spin–orbit coupling, in the projected form, by second variation, summed by tetrahedra", "program": "dft", "known_error": "On 20 ferromagnetic metals in our tests, given their measured structures and orders, it had the measured easy direction for 16 and the anisotropy constant within a factor of two for 10, but another order can reverse its sign. r²SCAN has no unique form for spins that can tilt. On 60 random magnets with small cells, in the DFT code but with smearing, older PAW data and coarser k-meshes, the spin–orbit part in its multicollinear form, which we trust less, differed from the projected form's by a median of 21%, and had the other sign for 6. In the projected form, second variation came within 10% of self-consistent runs for 56 of the 58 of those that had both."}, "notes": ["The anisotropy is for 0 K, and includes the dipolar energy. We haven't tested the orbital moments against measurements.", "An element's sites are numbered as they come in the structure.", "The remaining notes are on the crystal's structure and ground state.", "r²SCAN can give a metal moments that are too large, or that the real one lacks, and can choose the wrong order."], "caution": "The crystal's structure or ground state is in some doubt; see the notes after the results.", "structure": {"cell": {"a": 3.021, "c": 9.136}, "sites": [["Mg", "1a", 0, 0, 0], ["Fe", "2g", 0, 0, 0.3339], ["Rh", "1d", 0.5, 0.5, 0.5], ["Rh", "2h", 0.5, 0.5, 0.1824]], "relaxed_in": "r²SCAN", "starting_structure": "a calculated one from the Alexandria database"}, "values": {"anisotropy_constant_MJ_per_m3": -0.22, "anisotropy_energy_meV_per_magnetic_atom": -0.057, "easy_plane_at_right_angles_to": "c", "direction_is_clear_of_the_k_point_error": true, "field_that_turns_it_out_of_the_plane_T": 0.43, "spin_magnetisation_T": 1.28, "orbital_moments_μB": {"spins along c": {"Fe": 0.06, "Rh1": 0.07, "Rh2": 0.054}, "spins along a": {"Fe": 0.059, "Rh1": 0.066, "Rh2": 0.05}}}, "ground_state": {"method": "r²SCAN", "program": "dft", "energy_above_hull_meV_per_atom": 0, "magnetic_order": "ferromagnetic"}, "notes_on_the_results": {"notes": ["Spin–orbit coupling is added to the collinear state by second variation. In r²SCAN the spin moments within atomic spheres are Mg −0.05, Fe 3.47, Rh1 1.08, Rh2 0.77 μB. The magnetic atoms are taken to be those of Fe.", "The spins lie in the plane at right angles to c. Along c they cost 0.057 meV per magnetic atom more, so K = −0.220 MJ/m³, to within about 0.070 from the k-points and how they are summed.", "In meV per magnetic atom, the energy along a less that along c is made of +0.018 from spin–orbit coupling in second variation with smearing, −0.011 from removing the smearing and −0.065 from the dipolar fields between the atoms (without a sample's shape). Half the change in each element's spin–orbit energy is Mg +0.000, Fe +0.055, Rh −0.034. That splits what two elements cause together equally between them, and would add up to the first part if second order were exact. The shares leave out what removing the smearing adds, so they are at best a rough guide to which element causes the anisotropy.", "Orbital moments are means over a site's atoms, projected on orthogonalised (Löwdin) atomic orbitals, in second variation, and positive where parallel to the atom's spin.", "As a magnet it has no easy axis, and so no magnetic hardness.", "The dipolar part is summed over the spin density of the run without spin–orbit coupling. It leaves out each atom's field on itself, taking an atom to be all the points that lie nearest to it. With touching spheres as the atoms, it would be −0.064 meV per magnetic atom, in place of −0.065.", "In its projected form, r²SCAN sees the spin density only along the direction that is being tested, so a tilt of the spins away from that direction has no exchange field.", "The finest k-mesh has 3,456 points. The directions' energies are summed on it by tetrahedra, which have no smearing but converge more slowly with the k-mesh. The density, the spin and orbital moments and the elements' shares have a Gaussian smearing of 0.1 eV. The PAW data and the cutoff, of 561 eV, are the defaults of the DFT code.", "The remaining notes are on the crystal's structure and ground state.", "The ground state leaves out spin–orbit coupling, which is strong on Rh, and can change or remove the moments, and with them the order and any gap."]}, "run_times": {"this_property": ["r²SCAN single point (6 atoms, 432 k-points, spin-polarised): 19 s on 4 vCPUs (Intel Xeon).", "NumPy and SciPy, dipolar sum over the spin density: 4 s on 4 vCPUs (Intel Xeon).", "r²SCAN single point with force-theorem magnetic anisotropy, continued from the converged state (6 atoms, 432 k-points, 3,456-point k-mesh for the non-self-consistent bands, spin-polarised): 2.9 min on 4 vCPUs (Intel Xeon).", "Together these used 13 vCPU-minutes."]}}